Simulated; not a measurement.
{"formula": "CaNpTcO6", "space_group": "P-31c", "property": "effective masses", "method": {"name": "r²SCAN without spin–orbit coupling or phonons, as the bare bands' conductivity masses, averaged over each edge's carriers at 300 K", "program": "The DFT code and BoltzTraP2 26.3.1", "known_error": "We have no test on magnets or on bands as narrow as its electrons', whose masses depend strongly on the functional, and whose real carriers often hop as small polarons."}, "notes": ["A carrier's mass is the harmonic mean over directions.", "The distance to the next band is the least at one k-point, among the states within 0.1 eV of the edge.", "A density-of-states mass is that of one band with both spins which would hold as many carriers.", "The moments are held in their order, which a real crystal may have lost at 300 K. Another order, even of nearly the same energy, can halve or double a heavy mass.", "In reality an actinide's 5f bands are much changed by spin–orbit coupling and by correlation, which are left out, so the figures for any edge that is made of them are only a rough guide.", "The remaining notes are on the crystal's structure and ground state.", "A partly filled 5f shell has several states in r²SCAN, and a calculation can end in one that is up to 0.1 eV per atom above the lowest, with another gap and another ranking of the magnetic orders.", "The ground state's moments on neptunium are the spins alone, without the orbital moments that spin–orbit coupling brings. The real moments on neptunium, and their order, may be quite different, or they may vanish.", "r²SCAN puts the filled 5f levels of neptunium too high and the empty ones too low, so the real gap may be much wider than r²SCAN's, as it was by 1.5 to 2 eV in our tests of three dioxides.", "With spin–orbit coupling a gap in r²SCAN is usually too narrow, so it needn't be nearer the real one than the gap without.", "r²SCAN can choose the wrong magnetic order, or give one to a crystal that really has none."], "caution": "Some of these results are doubtful; see the notes after them.", "values": {"electron_mass_mₑ": 9.5, "electron_masses_by_direction_mₑ": {"in the ab plane": 7.1, "along c": 31}, "electron_density_of_states_mass_mₑ": 12, "effective_density_of_conduction_states_at_300_K_per_cm3": 9.8e+20, "conduction_bottom_at": "M", "distance_to_the_next_conduction_band_of_its_spin_eV": 0.0, "distance_to_the_conduction_bottom_of_the_other_spin_eV": 0.04, "hole_mass_mₑ": 2.5, "hole_masses_by_direction_mₑ": {"in the ab plane": 2.2, "along c": 3.5}, "hole_density_of_states_mass_mₑ": 2.4, "effective_density_of_valence_states_at_300_K_per_cm3": 9.2e+19, "valence_top_at": "Γ", "distance_to_the_next_valence_band_of_its_spin_eV": 0.0, "distance_to_the_valence_top_of_the_other_spin_eV": 1.63}, "structure": {"cell": {"a": 5.392, "c": 9.884}, "sites": [["Ca", "2b", 0, 0, 0], ["Np", "2c", "1/3", "2/3", 0.25], ["Tc", "2d", "2/3", "1/3", 0.25], ["O", "12i", 0.0107, 0.3628, 0.6413]], "relaxed_in": "r²SCAN", "starting_structure": "a calculated one from the Alexandria database"}, "ground_state": {"method": "r²SCAN", "program": "dft", "energy_above_hull_meV_per_atom": 38, "magnetic_order": "ferromagnetic", "kind_of_order_is_decided_in_this_method": false}, "notes_on_the_results": {"notes": ["Two bands of one spin meet at the valence top, to within 5 meV.", "The gap of these bands, 1.12 eV, is well under HSE06's, 2.32, so their edges may be other states than the real ones, or have other shapes.", "The remaining notes are on the crystal's structure and ground state.", "The magnetic order is undecided, since the lowest states are too close to rank with confidence.", "The gap depends on the order: in r²SCAN and on the same k-points, another state, with opposed spins and no net moment, has a gap that is 0.15 eV wider."]}, "run_times": {"this_property": ["r²SCAN single point with band energies, 5 runs (18 atoms, 196 k-points, spin-polarised): from 26 s (bands at 12 k-points) to 1.7 min (bands at 320 k-points) on 16 vCPUs (Intel Xeon), summing to 5.2 min.", "BoltzTraP2, band interpolation and Boltzmann transport (18 atoms, 17 bands, 226 irreducible k-points): 21 s on 4 vCPUs (Intel Xeon).", "Together these used 84 vCPU-minutes."]}}